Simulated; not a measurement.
{"formula": "ZrTiCu", "space_group": "P4/mmm", "property": "relaxed structure and formation energy", "method": {"name": "r²SCAN", "program": "dft", "known_error": "On alloys and other crystals with few anions or none in our tests, it missed measured formation enthalpies by 0.05 eV per atom and volumes by 1.5% on average. Its competing phases and elements may have used any of our builds. Put on one zero, their energies agreed within 0.13 meV per atom in nine of ten, but about one magnetic run in fifty ended in another state."}, "notes": ["A learned potential took the relaxation's first steps, and DFT finished it. No distortion of lower symmetry was looked for, except any that an order of spins or orbitals brings, so the crystal may be unstable against one.", "The hull is built from a list of measured and predicted phases of these elements, in the same method. Most of those were relaxed by a learned potential and then loosely by DFT, which in a few left the potential's cell as it was.", "In our tests the cohesive energies of 22 transition metals missed by 0.4 eV per atom on average, and a compound carries its elements' errors in proportion.", "The states at the Fermi level are averaged over about 0.1 eV.", "A label such as Cu1 counts that element's sites, in the structure's order.", "The formation energy is relative to ω-Zr (lower in r²SCAN than its usual form), ω-Ti (lower in r²SCAN than its usual form) and fcc Cu."], "values": {"formation_energy_eV_per_atom": -0.091, "energy_above_hull_meV_per_atom": 32, "cohesive_energy_eV_per_atom": 4.85, "band_gap_eV": 0.0, "states_at_fermi_level_per_eV_per_atom": 0.52, "unenhanced_sommerfeld_coefficient_mJ_per_K2_per_mol_of_atoms": 1.22, "density_g_per_cm3": 6.51, "volume_Å3_per_atom": 17.24, "magnetic_order": "none", "dimensions_of_bonding": 3, "is_polar": false, "nearest_neighbours_Å": {"Ti–Cu": 2.69, "Zr–Cu": 2.85}, "neighbours": {"Zr": "4 Cu at 2.85 Å, 4 Ti at 2.97 Å and 5 Zr (4 at 3.09 and 1 at 3.66 Å) [1 more Cu at 3.58 Å]", "Ti": "4 Cu at 2.69 Å, 4 Zr at 2.97 Å and 5 Ti (4 at 3.09 and 1 at 3.14 Å)", "Cu1": "8 Ti at 2.69 Å and 4 Cu at 3.09 Å [distorted cuboctahedron]", "Cu2": "8 Zr at 2.85 Å and 4 Cu at 3.09 Å [cuboctahedron]"}, "lowest_mixture_of_other_formulas": [{"formula": "Ti2Cu", "space_group": "I4/mmm", "share_of_atoms": 0.5, "formation_energy_eV_per_atom": -0.117, "structure_is_from": "the Materials Project"}, {"formula": "Zr2Cu", "space_group": "I4/mmm", "share_of_atoms": 0.5, "formation_energy_eV_per_atom": -0.128, "structure_is_from": "the Materials Project"}], "energy_above_that_mixture_meV_per_atom": 32}, "structure": {"cell": {"a": 3.093, "c": 10.81}, "sites": [["Zr", "2g", 0, 0, 0.3308], ["Ti", "2h", 0.5, 0.5, 0.145], ["Cu", "1a", 0, 0, 0], ["Cu", "1d", 0.5, 0.5, 0.5]], "relaxed_in": "r²SCAN", "before_relaxation": {"source": "a calculated one from the Open Quantum Materials Database", "space_group": "P4/mmm", "cell": {"a": 3.106, "c": 10.803}, "sites": [["Zr", "2g", 0, 0, 0.329], ["Ti", "2h", 0.5, 0.5, 0.1451], ["Cu", "1a", 0, 0, 0], ["Cu", "1d", 0.5, 0.5, 0.5]]}}, "notes_on_the_results": {"notes": ["Another structure of this formula, one from OQMD in space group P4/nmm, lies 22 meV per atom below the crystal. That structure has a formation energy of −0.113 eV per atom and 17.1 Å³ per atom, and is listed with 6 atoms in its primitive cell. On its own mesh of k-points, that structure's gap is zero in r²SCAN.", "No lower state came from starting with parallel or opposed spins."]}, "run_times": {"relaxation_and_ground_state": ["The learned potential PET-MAD, first guess at the structure, which DFT may not use (6 atoms): 38 s on 4 vCPUs (AMD EPYC).", "r²SCAN single point, 11 runs: from 7 s (6 atoms, 288 k-points, light settings) to 33 s (12 atoms, 144 k-points, spin-polarised, light settings) on 4 vCPUs (Intel Xeon), summing to 3.5 min.", "r²SCAN relaxation (6 atoms, 392 k-points, 6 steps): 23 s on 4 vCPUs (Intel Xeon).", "r²SCAN single point with band energies (6 atoms, 486 k-points, bands at 207 k-points): 24 s on 4 vCPUs (Intel Xeon).", "Together these used 20 vCPU-minutes."]}}